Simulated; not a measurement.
{"material": "PtSeTe on WS₂", "family": "stacked monolayers of transition-metal dichalcogenides", "design": {"first": "WS2", "second": "PtSeTe"}, "what": "The band offsets of one monolayer on another. The barrier for an electron is the second sheet's conduction edge less the first's, and for a hole the first's valence edge less the second's. Where a sheet's two faces are of different elements, the one named last faces the other sheet. A polar sheet's free structure may be given either way up. No sheet's stability was tested. Structures are Cartesian, in Å.", "method": "Each free sheet is relaxed in r²SCAN+rVV10 within its structure type, after a rough relaxation in PBEsol. Its band edges against the vacuum are HSE06's, with r²SCAN's shift by spin–orbit coupling. A slightly strained common cell, relaxed in r²SCAN+rVV10, adds the dipole that joining makes. It stands for a twisted or incommensurate stack, on which the spacing and binding depend. The sheets' mixing of states and screening of each other are left out, as are excitons, and an alloy is one ordered cell. All is in VASP, without spin polarisation.", "check_against_measurements": {"summary": "Five measured barriers for electrons, all between dichalcogenides of Mo, W or Pt, were missed by 0.07 eV on average, and the difference between two that share a sheet by 0.13 eV, against 0.29 for predicting no change. Three are differences of excitons' energies that neglect their binding, so are probably too small (Baranowski 2017, Catanzaro 2023, Zhao 2024), one is converted from a valence offset (Li 2021, with Goryca 2019's gaps), and the only one from tunnelling spectra was missed by 0.26 eV (Zhang 2025). No polar sheet, no sheet of Zr, Hf or Pd, and no gap or binding energy was checked.", "properties": {"barrier for electrons": {"bar": "missed, with only five measured junctions and four independent changes, where it asks for six of each (their error in a change was 0.13 eV, against 0.29 for predicting none)", "least_change_taken_as_resolved": "0.3 eV"}}, "failed": {"barrier for holes": "an error in a change of 1.12 eV, against a bar of 0.35 and 1.07 for predicting no change, mostly through three doubtful measurements among nine"}}, "caution": "Some of these results are doubtful; see the notes after them.", "first": {"name": "WS2", "formula": "WS2", "structure_type": "trigonal prisms, like MoS₂", "edges_against_the_facing_vacuum_eV": {"r2SCAN": {"valence": -5.894, "conduction": -3.929}, "HSE06": {"valence": -6.093, "conduction": -3.777}, "HSE06_with_spin_orbit_shift": {"valence": -5.878, "conduction": -3.834}}, "edges_in_this_cell's_zone": ["K", "K"], "gap_eV": 2.044, "least_direct_gap_eV": 2.044, "vacuum_rise_from_far_to_facing_side_eV": -0.0, "before_relaxing": {"symbols": ["S", "W", "S"], "cell": [[3.1702, 0.0, 0.0], [-1.5851, 2.745474, 0.0], [0.0, 0.0, 17.166287]], "positions": [[0.0, 1.830316, 7.0], [0.0, 0.0, 8.583144], [0.0, 1.830316, 10.166287]]}, "relaxed": {"symbols": ["S", "W", "S"], "cell": [[3.173337, 0.0, 0.0], [-1.586668, 2.74819, 0.0], [0.0, 0.0, 17.126216]], "positions": [[-0.0, 1.832127, 7.0], [-0.0, 0.0, 8.563108], [-0.0, 1.832127, 10.126216]]}}, "second": {"name": "PtSeTe", "formula": "PtTeSe", "structure_type": "octahedra, like CdI₂", "edges_against_the_facing_vacuum_eV": {"r2SCAN": {"valence": -4.976, "conduction": -3.849}, "HSE06": {"valence": -5.115, "conduction": -3.682}, "HSE06_with_spin_orbit_shift": {"valence": -4.844, "conduction": -3.713}}, "edges_in_this_cell's_zone": ["Γ", "0.82 Å⁻¹ from Γ"], "gap_eV": 1.131, "least_direct_gap_eV": 1.656, "vacuum_rise_from_far_to_facing_side_eV": -0.883, "before_relaxing": {"symbols": ["Se", "Pt", "Te"], "cell": [[3.6608, 0.0, 0.0], [-1.8304, 3.170346, 0.0], [0.0, 0.0, 17.188142]], "positions": [[-0.0, 2.113564, 7.0], [0.0, 0.0, 8.444454], [1.8304, 1.056782, 10.188142]]}, "relaxed": {"symbols": ["Se", "Pt", "Te"], "cell": [[3.832608, 0.0, 0.0], [-1.916304, 3.319136, 0.0], [0.0, 0.0, 16.727501]], "positions": [[-0.0, 2.212757, 7.0], [-0.0, 0.0, 8.309944], [1.916304, 1.106379, 9.727501]]}}, "alignment": "type II, with electrons in WS₂ and holes in PtSeTe, 1.09 eV apart", "barriers_from_first_into_second_eV": {"electron": 0.042, "hole": -0.954}, "stack": {"principal_strains": [[0.0025, 0.0025], [-0.0024, -0.0024]], "spacing_A": 3.629, "rigid_binding_meV_per_A2": 15.81, "rise_of_second_sheet_by_the_dipole_eV": -0.08, "before_relaxing": {"symbols": ["S", "W", "S", "S", "W", "S", "S", "W", "S", "S", "W", "S", "S", "W", "S", "S", "W", "S", "S", "W", "S", "S", "W", "S", "S", "W", "S", "S", "W", "S", "S", "W", "S", "S", "W", "S", "S", "W", "S", "Se", "Pt", "Te", "Se", "Pt", "Te", "Se", "Pt", "Te", "Se", "Pt", "Te", "Se", "Pt", "Te", "Se", "Pt", "Te", "Se", "Pt", "Te", "Se", "Pt", "Te", "Se", "Pt", "Te"], "cell": [[11.46976, 0.0, 0.0], [5.734881, 9.933105, 0.0], [0.0, 0.0, 23.345717]], "positions": [[10.146327, 7.895545, 7.0], [8.822893, 9.16902, 8.563108], [10.146327, 7.895545, 10.126216], [13.23434, 7.13146, 7.0], [11.910905, 8.404935, 8.563108], [13.23434, 7.13146, 10.126216], [4.852592, 6.367375, 7.0], [14.998918, 7.64085, 8.563108], [4.852592, 6.367375, 10.126216], [7.940604, 5.60329, 7.0], [6.61717, 6.876765, 8.563108], [7.940604, 5.60329, 10.126216], [11.028616, 4.839205, 7.0], [9.705182, 6.11268, 8.563108], [11.028616, 4.839205, 10.126216], [2.646868, 4.07512, 7.0], [12.793194, 5.348595, 8.563108], [2.646868, 4.07512, 10.126216], [5.734881, 3.311035, 7.0], [4.411447, 4.58451, 8.563108], [5.734881, 3.311035, 10.126216], [8.822893, 2.54695, 7.0], [7.499459, 3.820425, 8.563108], [8.822893, 2.54695, 10.126216], [11.910905, 1.782865, 7.0], [10.587471, 3.05634, 8.563108], [11.910905, 1.782865, 10.126216], [3.529158, 1.01878, 7.0], [2.205723, 2.292255, 8.563108], [3.529158, 1.01878, 10.126216], [6.61717, 0.254695, 7.0], [5.293736, 1.52817, 8.563108], [6.61717, 0.254695, 10.126216], [15.440063, 9.423715, 7.0], [8.381748, 0.764085, 8.563108], [15.440063, 9.423715, 10.126216], [7.058315, 8.65963, 7.0], [0.0, 0.0, 8.563108], [7.058315, 8.65963, 10.126216], [6.04488, 5.688392, 16.345717], [4.133254, 6.79207, 15.035773], [4.133254, 4.584713, 13.618216], [9.868134, 5.688392, 16.345717], [7.956507, 6.79207, 15.035773], [7.956507, 4.584713, 13.618216], [13.691387, 5.688392, 16.345717], [11.779761, 6.79207, 15.035773], [11.779761, 4.584713, 13.618216], [4.133253, 2.377357, 16.345717], [2.221627, 3.481035, 15.035773], [2.221627, 1.273678, 13.618216], [7.956507, 2.377357, 16.345717], [6.04488, 3.481035, 15.035773], [6.04488, 1.273678, 13.618216], [11.77976, 2.377357, 16.345717], [9.868134, 3.481035, 15.035773], [9.868134, 1.273678, 13.618216], [7.956507, 8.999426, 16.345717], [0.31, 0.17, 15.035773], [6.044881, 7.895748, 13.618216], [11.77976, 8.999426, 16.345717], [4.133253, 0.17, 15.035773], [9.868134, 7.895748, 13.618216], [15.603014, 8.999426, 16.345717], [7.956507, 0.17, 15.035773], [13.691388, 7.895748, 13.618216]]}, "relaxed": {"symbols": ["S", "W", "S", "S", "W", "S", "S", "W", "S", "S", "W", "S", "S", "W", "S", "S", "W", "S", "S", "W", "S", "S", "W", "S", "S", "W", "S", "S", "W", "S", "S", "W", "S", "S", "W", "S", "S", "W", "S", "Se", "Pt", "Te", "Se", "Pt", "Te", "Se", "Pt", "Te", "Se", "Pt", "Te", "Se", "Pt", "Te", "Se", "Pt", "Te", "Se", "Pt", "Te", "Se", "Pt", "Te", "Se", "Pt", "Te"], "cell": [[11.46976, 0.0, 0.0], [5.734881, 9.933105, 0.0], [0.0, 0.0, 23.489699]], "positions": [[10.146259, 7.895066, 7.0], [8.823984, 9.169661, 8.562122], [10.148973, 7.894562, 10.115112], [13.23429, 7.131265, 7.001681], [11.911648, 8.40356, 8.559733], [13.230567, 7.127293, 10.121518], [4.852827, 6.367044, 7.00564], [14.998331, 7.639851, 8.565514], [4.851356, 6.367378, 10.130006], [7.939874, 5.602878, 7.003461], [6.61697, 6.878326, 8.564887], [7.940773, 5.608191, 10.123402], [11.028994, 4.838615, 7.001309], [9.7049, 6.11332, 8.559036], [11.02497, 4.841719, 10.120147], [2.647256, 4.074824, 7.005274], [12.791805, 5.347537, 8.562156], [2.644389, 4.073773, 10.12917], [5.734781, 3.311203, 7.005823], [4.411434, 4.58392, 8.56768], [5.735414, 3.311554, 10.13286], [8.822209, 2.546259, 7.00514], [7.498725, 3.821029, 8.566252], [8.821913, 2.548902, 10.128595], [11.909847, 1.782618, 7.004104], [10.586386, 3.056215, 8.564824], [11.91021, 1.7823, 10.12875], [3.52927, 1.019825, 7.004515], [2.205351, 2.29163, 8.566595], [3.532875, 1.017334, 10.127151], [6.617275, 0.255074, 7.003817], [5.295025, 1.528591, 8.565903], [6.618867, 0.251195, 10.124707], [15.44061, 9.422653, 7.004116], [8.382467, 0.76333, 8.565958], [15.440701, 9.42196, 10.128728], [7.058401, 8.660848, 7.003058], [-7.4e-05, 0.000123, 8.564803], [7.060869, 8.662159, 10.125123], [6.044283, 5.688595, 16.489556], [4.133907, 6.792017, 15.176148], [4.134833, 4.584717, 13.75086], [9.868319, 5.688429, 16.489015], [7.955726, 6.791811, 15.176498], [7.955625, 4.580901, 13.75442], [13.691237, 5.687625, 16.489282], [11.78047, 6.792311, 15.176622], [11.785035, 4.583456, 13.756596], [4.134182, 2.376908, 16.489699], [2.222341, 3.481449, 15.176664], [2.220525, 1.274489, 13.752637], [7.957291, 2.37832, 16.489346], [6.04443, 3.481223, 15.177148], [6.042607, 1.278017, 13.75329], [11.780531, 2.37656, 16.48911], [9.868032, 3.480865, 15.175538], [9.868841, 1.274142, 13.751785], [7.95664, 8.99906, 16.489029], [0.309813, 0.170432, 15.174478], [6.042119, 7.893382, 13.75299], [11.78038, 8.999619, 16.489093], [4.132787, 0.17142, 15.176588], [9.865528, 7.895978, 13.760419], [15.602737, 8.99949, 16.489012], [7.956627, 0.17082, 15.175391], [13.693436, 7.899597, 13.755755]]}}, "notes_on_the_results": {"warnings": ["One barrier is too near zero for this method to settle the type of alignment."]}, "run_times": ["r²SCAN+rVV10 relaxation of a free sheet in VASP, on 10×10 k-points (3 atoms): 177 s on 16 vCPUs (AMD EPYC).", "r²SCAN and HSE06 bands of a free sheet in VASP, on 18×18 k-points (3 atoms): 328 s on 16 vCPUs (AMD EPYC).", "r²SCAN bands of a free sheet with spin–orbit coupling in VASP, on 36×36 k-points (3 atoms): 400 s on 16 vCPUs (AMD EPYC).", "r²SCAN+rVV10 relaxation of a free sheet in VASP, on 8×8 k-points (3 atoms): 278 s on 16 vCPUs (AMD EPYC).", "r²SCAN and HSE06 bands of a free sheet in VASP, on 12×12 k-points (3 atoms): 87 s on 16 vCPUs (Intel Xeon).", "r²SCAN bands of a free sheet with spin–orbit coupling in VASP, on 24×24 k-points (3 atoms): 518 s on 16 vCPUs (AMD EPYC).", "r²SCAN+rVV10 search for the stack's spacing in VASP, on 2×2 k-points (66 atoms): 1,432 s on 60 vCPUs (Intel Xeon).", "r²SCAN+rVV10 relaxation of the stack in VASP, on 2×2 k-points (66 atoms): 1,066 s on 60 vCPUs (Intel Xeon).", "r²SCAN+rVV10 energy and dipole of the stack in VASP, on 2×2 k-points (66 atoms): 322 s on 60 vCPUs (Intel Xeon).", "r²SCAN+rVV10 energy and dipole of the stack's lower sheet in VASP, on 2×2 k-points (39 atoms): 544 s on 60 vCPUs (AMD EPYC).", "r²SCAN+rVV10 energy and dipole of the stack's upper sheet in VASP, on 2×2 k-points (27 atoms): 263 s on 60 vCPUs (Intel Xeon)."]}